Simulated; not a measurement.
{"fragment": "SiBr3Cl", "formula": "SiBr3Cl", "face": "ScSi(010)", "about": "Part of a network of reactions for the thermal atomic layer deposition of ScSi on itself. The slab was cut from the crystal at rev-vdW-DF2's lattice (a = 3.975, b = 9.870, c = 3.658 Å), and is 7.6 Å thick, with its lowest 50% of atoms held and Sc and Si outermost. In rev-vdW-DF2 it had the lowest surface energy of 26 endings of 9 low-index faces that aren't polar, each in its smallest cell, at chemical potentials midway between those of the film's equilibria with its two neighbouring solids. In rev-vdW-DF2's tests of this slab with Cl, CO and an adatom, a finer k-mesh than the energies' moved an energy of adsorption by up to 0.01 eV (0.6%), a wider cell (where the site was the same) by 0.007 eV (0.3%), and more held layers by 0.02 eV (1.1%), where the percentages are of those energies' mean size. Its low work function can bring the program's warning of density in the vacuum, but 7.5 Å more vacuum moved the energies of HN(CH₃)₂, CH₃ and Br by at most 0.001 eV (0.1% of their binding).", "method": "Plane-wave PAW DFT. rev-vdW-DF2 made the structures and vibrations, from starts that learned potentials proposed, and r²SCAN+rVV10, optB88-vdW and RPBE are single points on those structures. optB88-vdW is close kin to rev-vdW-DF2, so their agreement shows little, and RPBE has no dispersion, so it binds large fragments too weakly. A star marks what is adsorbed. Each fragment is alone in its cell on a clean face, where a film that grows is crowded and rough. Energies are electronic, with no zero-point energy unless they say so. The slab is Sc32Si32, with its lowest 32 atoms held, in a cell of 1.16 nm² by 25 Å, with a dipole correction. Its k-mesh is 2×2 shifted for structures and 3×3 for energies, which are extrapolated from a Gaussian smearing of 0.2 eV. Each energy had a search for lower electronic states. rev-vdW-DF2's also tested for a magnet, and the other methods have spin only where it found one. Free molecules and solids were relaxed in rev-vdW-DF2 too, in cells and meshes of their own, and each method has one cutoff for them and the slab. Atoms count as bonded within 1.22 times the sum of their covalent radii plus 0.1 Å, and hollows of different stacking aren't told apart. Wavenumbers are with the slab held still, so by the reduced mass the stretch of a bond to one of its atoms is too low, by up to about half where that atom is much the lighter.", "search": "The learned potential PET-MAD relaxed 112 starts, which were made by bringing the free molecule down onto the face, so a form that lies behind a barrier isn't among them. It then tried 96 changes to the lowest. Another learned potential relaxed 144 more starts. DFT relaxed 2 of the proposed structures.", "known_errors": ["Against 9 binding energies of H, O and small molecules on Ru, Rh and Ir, derived from measurements, the mean absolute error was 0.33 eV (29% of the mean size) in rev-vdW-DF2, 0.49 (43%) in r²SCAN+rVV10, 0.33 (29%) in optB88-vdW and 0.29 (25%) in RPBE. In rev-vdW-DF2, all of them were too strong. RPBE's error is mostly that of NH₃ and two alkanes, which it binds too weakly or not at all. In rev-vdW-DF2, 7 differences between them of over 0.2 eV (0.61 on average) were 25% off, and 100% had the right sign. So rev-vdW-DF2 missed our pass mark (0.2 eV and 25%, with differences under 50% off and 85% right in sign). Trends between faces are barely tested. No measured case had a halogen, a precursor or a large ligand, or was on Mo or a compound.", "A random 75 early fragments were searched again, about three times as hard and from another seed. In rev-vdW-DF2 that found a state over 0.1 eV lower (3% of a mean formation energy) in 6 of them, by at most 0.8 eV. The larger ones among them had had about 50 to 65 starts on PET-MAD, where later ones have 112."], "first_starts_that_became_something_else_on_PET-MAD": {"SiBr2Cl* + Br*": 44, "3 Br* + Cl* + Si*": 27, "SiCl* + 3 Br*": 13, "SiBr2* + Br* + Cl*": 6, "others": 13}, "adsorption_energy_eV": {"reaction": "SiBr3Cl(g) → SiBr3Cl*", "rev-vdW-DF2": -3.23, "r²SCAN+rVV10": -3.12, "optB88-vdW": -3.43, "RPBE": -2.0, "range": "1.43 eV, 49% of their mean size (0.31 eV without RPBE)", "signs": "agree"}, "formation_energy_eV": {"reaction": "HCl(g) + SiH4(g) + 3 HBr(g) → SiBr3Cl* + 4 H2(g)", "rev-vdW-DF2": -6.26, "r²SCAN+rVV10": -6.3, "optB88-vdW": -6.55, "RPBE": -4.65, "range": "1.90 eV, 32% of their mean size (0.29 eV without RPBE)", "signs": "agree"}, "desorption": {"about": "Whole, by detailed balance with an ideal gas, assuming that every collision sticks with no barrier, on 15 sites a nm². It may react sooner. The adsorbate's atoms vibrate harmonically on a rigid slab, with imaginary modes and those under 50 cm⁻¹ raised to that, which understates the entropy of what is loosely bound.", "°C": [200, 300, 400], "rev-vdW-DF2_zero_point_change_on_adsorbing_eV": -0.03, "free_energy_of_adsorption_at_10_Pa_eV": {"rev-vdW-DF2": [-2.0, -1.76, -1.52], "r²SCAN+rVV10": [-1.9, -1.65, -1.41], "optB88-vdW": [-2.2, -1.96, -1.72], "RPBE": [-0.77, -0.52, -0.28]}, "log10_rate_constant_per_s": {"rev-vdW-DF2": [-17.7, -11.8, -7.8], "r²SCAN+rVV10": [-16.5, -10.9, -7.0], "optB88-vdW": [-19.8, -13.6, -9.3], "RPBE": [-4.5, -1.0, 1.5], "range": [15.3, 12.6, 10.8], "range_without_RPBE": [3.3, 2.7, 2.3]}}, "in_rev-vdW-DF2": {"bonded": "Cl to 2 Sc; Br to 2 Sc (×2)", "bonds_to_the_slab_Å": {"Cl1–Sc(s)": [2.86, 2.86], "Br3–Sc(s)": [2.82, 3.0], "Br5–Sc(s)": [2.8, 3.03]}, "own_bonds_Å": {"Cl1–Si2": 2.38, "Si2–Br3": 2.7, "Si2–Br4": 2.3, "Si2–Br5": 2.7}, "bader_charge_e": -1.6, "bader_charges_e": {"Cl1": -0.73, "Si2": 1.06, "Br3": -0.66, "Br4": -0.62, "Br5": -0.65}, "work_function_eV": {"clean": 2.93, "with_it": 4.3}, "d_band_centre_of_the_bonded_atoms_when_clean_eV": 1.38, "largest_move_of_a_slab_atom_Å": 0.25, "wavenumbers_cm-1": "21 23 27 51 60 73 101 111 118 134 147 153 202 266 356", "structure_Å": "Cl1 0.00 0.00 2.31; Si2 -1.60 -1.71 2.74; Br3 -3.32 0.35 2.41; Br4 -1.56 -1.67 5.04; Br5 0.56 -3.29 2.42; Sc(s) -1.48 1.28 0.22; Sc(s) 1.39 -1.37 0.22; Sc(s) -3.89 -1.24 0.16; Sc(s) -0.91 -3.99 0.14"}, "run_times": ["a search for a fragment's poses with the learned potential PET-MAD (69 atoms): 620 s on 16 vCPUs (AMD EPYC).", "relaxations with a learned potential, and not DFT (69 atoms): 55 s on one shared H100.", "rev-vdW-DF2 relaxation of a slab, 3 runs (64 to 69 atoms): 66 to 107 s each on 16 vCPUs (AMD EPYC, Intel Xeon).", "rev-vdW-DF2 single point on a slab, with a search for lower electronic states, 3 runs (64 to 69 atoms): 26 to 242 s each on 16 vCPUs (AMD EPYC, Intel Xeon).", "r²SCAN+rVV10 single point on a slab, with a search for lower electronic states, 2 runs (64 to 69 atoms): 99 to 126 s each on 16 vCPUs (AMD EPYC).", "optB88-vdW single point on a slab, with a search for lower electronic states, 2 runs (64 to 69 atoms): 34 to 66 s each on 16 vCPUs (AMD EPYC, Intel Xeon).", "RPBE single point on a slab, with a search for lower electronic states, 2 runs (64 to 69 atoms): 42 to 48 s each on 16 vCPUs (AMD EPYC, Intel Xeon).", "rev-vdW-DF2 force constants of an adsorbate by finite differences in the DFT code (69 atoms): 394 s on 16 vCPUs (AMD EPYC)."]}